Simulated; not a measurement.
{"formula": "InAlP2", "space_group": "I-42d", "property": "point defect", "of": {"defect": "P on In's site"}, "method": {"name": "DD-RSH-CAM supercell at one k-point, with the atoms held where r²SCAN left them after a search in PBEsol, and corrected for its size", "program": "VASP 6.6.1, with our DFT code for the band gap and the permittivities, and pydefect 0.10.1 for the correction", "known_error": "This sort of defect wasn't checked systematically, but donors' levels deeper than 0.1 eV were 0.4 eV from measured ones on average, and anion vacancies' 0.2 eV."}, "notes": ["Charges from +2 to −2 were calculated, in a supercell of 48 atoms whose images lie 10.6 Å apart. There, at one mean-value k-point, away from Γ, VASP relaxed 15 defect structures with PBEsol, and then, with r²SCAN, the best at each charge that the defect held. A relaxation stops, often at its first step in the second functional, once it is predicted to gain under 4 meV more in the first or 8 meV in the second, and that gain is counted. One that runs out of steps may have up to 50 meV left. The size correction (after Kumagai and Oba) uses a static permittivity of 10.9 to 11.1 by axis.", "Only the nearest neighbours are listed, so longer bonds may be left out.", "The remaining notes are on the crystal's structure and ground state.", "The gap in r²SCAN is typically 20 to 30% too narrow, by our tests."], "caution": "Some of these results are doubtful; see the notes after them.", "values": {"host_band_gap_eV": 2.47, "stable_charges": [2, 1, 0, -1, -2], "transition_levels": [{"charges": "+2/+1", "above_valence_band_eV": 1.08, "below_conduction_band_eV": 1.4}, {"charges": "+1/0", "above_valence_band_eV": 1.4, "below_conduction_band_eV": 1.07}, {"charges": "0/-1", "above_valence_band_eV": 2.1, "below_conduction_band_eV": 0.37}, {"charges": "-1/-2", "above_valence_band_eV": 2.45, "below_conduction_band_eV": 0.02}]}, "structure": {"cell": {"a": 5.691, "c": 11.327}, "sites": [["In", "4a", 0, 0, 0], ["Al", "4b", 0, 0, 0.5], ["P", "8d", 0.2773, 0.25, 0.125]], "relaxed_in": "r²SCAN", "starting_structure": "a calculated one from the Alexandria database"}, "ground_state": {"method": "r²SCAN", "program": "our DFT code", "energy_above_hull_meV_per_atom": 0, "magnetic_order": "none"}, "notes_on_the_results": {"notes": ["VASP then ran DD-RSH-CAM on five of the defect's structures and on the perfect cell, with the atoms held. Those are the states that were stable in r²SCAN or might become so, and the hybrid hasn't tested any other charge. The valence-band top is the perfect cell's highest level, moved by r²SCAN's step from its k-point to the true top, and the gap of 2.5 eV is DD-RSH-CAM's by our DFT code. DD-RSH-CAM's share of exact exchange falls from 100% at short range to 12% at long range, which is the inverse of the crystal's electronic permittivity, and is half way between at 0.4 Å.", "As the Fermi level rises through the gap, the defect's charge goes from +2 to +1, then 0, then −1, then −2. (+2/+1) lies 1.08 eV above the valence-band top and 1.40 eV below the conduction-band bottom. (+1/0) lies 1.40 eV above the valence-band top and 1.07 eV below the conduction-band bottom. (0/−1) lies 2.10 eV above the valence-band top and 0.37 eV below the conduction-band bottom. (−1/−2) lies 2.45 eV above the valence-band top and 0.02 eV below the conduction-band bottom.", "Counting from the valence-band top, the study from r²SCAN's energies, in HSE06's gap of 2.4 eV, has (+2/+1) at 0.92 eV; (+1/0) at 1.29 eV; (0/−1) at 2.00 eV. That puts (+2/+1) 1.44 eV, (+1/0) 1.07 eV and (0/−1) 0.35 eV below HSE06's conduction-band bottom.", "At a charge of +2, it has 4 P at 2.27 Å, where In had 4 P at 2.55 Å. At a charge of +1, with one unpaired electron and 67% of the atoms' spin on three P, it has 4 P at 2.31 to 2.43 Å, where In had 4 P at 2.55 Å. At a charge of 0, it has 4 P at 2.36 to 2.54 Å, where In had 4 P at 2.55 Å. At a charge of −1, with one unpaired electron and 60% of the atoms' spin on two P, it has 3 P at 2.26 to 2.40 Å, where In had 4 P at 2.55 Å (of which 1 P is now 3.42 Å away), and lies 1.1 Å off the site. At a charge of −2, it has 3 P at 2.27 to 2.46 Å, where In had 4 P at 2.55 Å (of which 1 P is now 3.21 Å away), and lies 0.9 Å off the site.", "That near the conduction-band bottom, and at so high a charge, (−1/−2) may not lie in the gap at all, given the error of the correction for the cell's size."]}, "run_times": {"this_property": ["Our DFT code, r²SCAN DFPT permittivity and Born charges with their ground state (8 atoms, 75 k-points, 7×7×7 k-mesh for the density and further k-points of its own for the field's response): 58 s on 4 vCPUs (AMD EPYC).", "Our DFT code, RPA@r²SCAN dielectric matrix at one q-point with its ground state (8 atoms, 4 k-points, 765 empty bands, 150 eV screening cutoff): 10 s on 16 vCPUs (AMD EPYC).", "Our DFT code, DD-RSH-CAM single point (8 atoms, 75 k-points): 18 s on 16 vCPUs (AMD EPYC).", "Our DFT code, DD-RSH-CAM's screened stand-in single point with band energies (8 atoms, 75 k-points, bands at 3 k-points): 39 s on 16 vCPUs (AMD EPYC).", "Our DFT code, r²SCAN single point (8 atoms, 75 k-points): 5 s on 4 vCPUs (AMD EPYC).", "Our DFT code, HSE06 single point with band energies (8 atoms, 75 k-points, bands at 3 k-points): 38 s on 16 vCPUs (AMD EPYC).", "Our DFT code, r²SCAN single point with band energies (8 atoms, 5×5×5 k-mesh, bands at 4 k-points): 6 s on 4 vCPUs (AMD EPYC).", "Our DFT code, r²SCAN DFPT Γ-point phonons, permittivity and Born charges with their ground state (8 atoms, 75 k-points, 7×7×7 k-mesh for the density and further k-points of its own for the field's response): 26 s on 16 vCPUs (AMD EPYC).", "pydefect, finite-size charge corrections, 19 runs: 2 to 3 s each on 4 vCPUs, summing to 42 s.", "Its runs, timed or not, include those on the perfect crystal, and the semilocal search for the defect's structures."]}}